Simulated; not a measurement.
{"formula": "FeRh2Ir2", "space_group": "Immm", "property": "relaxed structure and formation energy", "method": {"name": "r²SCAN", "program": "dft", "known_error": "On magnetic metals in our tests, it missed measured formation enthalpies by 0.08 eV per atom and volumes by 2% on average. Its competing phases and elements may have used any of our builds. Put on one zero, their energies agreed within 0.13 meV per atom in nine of ten, but about one magnetic run in fifty ended in another state."}, "notes": ["A learned potential took the relaxation's first steps, and DFT finished it. No distortion of lower symmetry was looked for, except any that an order of spins or orbitals brings, so the crystal may be unstable against one.", "The values with spin–orbit coupling rest on a further run, with no atom moved and the spins started along c. All the others leave it out.", "The hull is built from a list of measured and predicted phases of these elements, in the same method. Most of those were relaxed by a learned potential and then loosely by DFT, which in a few left the potential's cell as it was.", "In our tests the cohesive energies of 22 transition metals missed by 0.4 eV per atom on average, and a compound carries its elements' errors in proportion.", "The states at the Fermi level are averaged over about 0.1 eV.", "The formation energy is relative to ferromagnetic bcc Fe, fcc Rh and fcc Ir.", "Our list of phases has no other structure of this formula, so none was compared.", "r²SCAN puts the magnetic metals Cr, Fe and Co too low in energy beside many of their compounds, so one that has been made can seem unstable, most of all where that element is among its competing phases. In our tests, the formation energies of CoSb, Co₂P, Zr₂Co, HfCo₂, FeGe, FeSi and Cr₃Si lay about 0.1 to 0.2 eV per atom above measured ones, but those of Pt's alloys with Cr or Fe (CrPt₃, FePt, FePt₃ and Fe₃Pt) lay about as far below.", "A non-collinear magnetic order, of which none was calculated, may be lower.", "r²SCAN can give a metal moments that are too large, or that the real one lacks, and can choose the wrong order."], "values": {"formation_energy_eV_per_atom": -0.055, "energy_above_hull_meV_per_atom": 55, "cohesive_energy_eV_per_atom": 6.01, "band_gap_eV": 0.0, "states_at_fermi_level_per_eV_per_atom": 0.97, "unenhanced_sommerfeld_coefficient_mJ_per_K2_per_mol_of_atoms": 2.29, "density_g_per_cm3": 15.74, "volume_Å3_per_atom": 13.64, "magnetic_order": "antiferromagnetic", "kind_of_order_is_decided_in_this_method": true, "net_moment_μB_per_formula_unit": 0.0, "formation_energy_with_spin_orbit_eV_per_atom": -0.063, "band_gap_with_spin_orbit_eV": 0.0, "states_at_fermi_level_with_spin_orbit_per_eV_per_atom": 0.95, "dimensions_of_bonding": 3, "is_polar": false, "nearest_neighbours_Å": {"Ir–Ir": 2.62, "Fe–Ir": 2.65, "Rh–Rh": 2.68}, "neighbours": {"Fe": "8 Ir at 2.65 Å, 2 Rh at 2.69 Å and 2 Fe at 2.71 Å [cuboctahedron]", "Rh": "6 Rh (4 at 2.68 and 2 at 2.71 Å), 5 Ir (4 at 2.69 and 1 at 2.75 Å) and 1 Fe at 2.69 Å [cuboctahedron]", "Ir": "3 Ir (1 at 2.62 and 2 at 2.71 Å), 4 Fe at 2.65 Å and 5 Rh (4 at 2.69 and 1 at 2.75 Å) [cuboctahedron]"}, "lowest_mixture_of_other_formulas": [{"formula": "RhIr2", "space_group": "Immm", "share_of_atoms": 0.6, "formation_energy_eV_per_atom": -0.027, "structure_is_from": "Alexandria"}, {"formula": "FeRh", "space_group": "Pm-3m", "share_of_atoms": 0.4, "formation_energy_eV_per_atom": -0.235, "structure_is_from": "the Materials Project"}], "energy_above_that_mixture_meV_per_atom": 55}, "structure": {"cell": {"a": 2.71, "b": 3.728, "c": 13.499}, "sites": [["Fe", "2a", 0, 0, 0], ["Rh", "4i", 0, 0, 0.1992], ["Ir", "4i", 0, 0, 0.4031]], "relaxed_in": "r²SCAN", "before_relaxation": {"source": "a calculated one from the Alexandria database", "space_group": "Immm", "cell": {"a": 2.713, "b": 3.778, "c": 13.526}, "sites": [["Fe", "2a", 0, 0, 0], ["Rh", "4i", 0, 0, 0.1982], ["Ir", "4i", 0, 0, 0.404]]}}, "run_times": {"relaxation_and_ground_state": ["The learned potential PET-OMat, first guess at the structure, which DFT may not use (5 atoms): 8 s on 4 vCPUs (AMD EPYC).", "r²SCAN single point, 7 runs: from 8 s (5 atoms, 640 k-points, light settings) to 23 s (10 atoms, 320 k-points, spin-polarised, light settings) on 4 vCPUs (AMD EPYC), summing to 1.7 min.", "r²SCAN single point, 8 runs (spin-polarised): from 10 s (10 atoms, 400 k-points, light settings) to 55 s (20 atoms, 240 k-points, light settings) on 16 vCPUs (AMD EPYC), summing to 2.9 min.", "r²SCAN relaxation, 5 runs (spin-polarised): from 11 s (5 atoms, 560 k-points, 5 steps) to 67 s (20 atoms, 175 k-points, 5 steps) on 16 vCPUs (AMD EPYC), summing to 2.1 min.", "r²SCAN single point with band energies (10 atoms, 675 k-points, bands at 432 k-points, spin-polarised): 32 s on 16 vCPUs (AMD EPYC).", "r²SCAN single point with density of states (10 atoms, 162 k-points, 1,296-point k-mesh for the density of states, spin-polarised): 14 s on 16 vCPUs (AMD EPYC).", "r²SCAN+SOC single point with density of states (10 atoms, 162 k-points, 1,296-point k-mesh for the density of states): 82 s on 16 vCPUs (AMD EPYC).", "Together these used 2.0 vCPU-hours."]}}